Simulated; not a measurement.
{"formula": "CdInSbS", "space_group": "R3m", "property": "lattice thermal conductivity", "of": {"temperature_K": 300}, "method": {"name": "the phonons' Boltzmann equation with three-phonon, four-phonon and isotope scattering but none by electrons, and wave-like tunnelling between branches, on forces from r²SCAN+rVV10", "program": "The DFT code, phono3py 4.13 and FourPhonon 1.3, with our own scripts for the force constants", "known_error": "In our test of r²SCAN near 300 K on 44 crystals that are bonded in three dimensions, it lay typically 13% above single crystals' measured values and 50% above polycrystals', and one in ten was off by a factor of 2. None of those was a metal or a magnet, or held hydrogen."}, "notes": ["The crystal is taken as perfectly ordered, and any mixing of its elements on one kind of site, as in a solid solution, would usually lower the conductivity, and greatly if their masses differ widely.", "The conductivity is a mean over directions, for the perfect lattice as it is at 0 K, whether or not that survives to this temperature.", "The force constants were fitted to the forces in 150 randomly displaced supercells, without the long-range forces of Born charges, which need a gap.", "The strongest bonds set the cubic forces' share, which says little of a loosely held atom.", "The carriers' medians are weighted by the heat that each mode carries, and that of the free path needn't be the product of the other two. These medians follow whichever modes still carry the heat, so more scattering can raise them.", "Branches are counted from the lowest at each wavevector.", "The phonons' mesh has 3,249 wavevectors, and a listed mode's share of the heat is that of all its equivalent wavevectors together. The modes nearest Γ also stand for the longer waves that the mesh misses, so their shares, and those of the lowest frequencies, depend on the mesh. The four-phonon rates are sampled at random, so the lifetime and share of a mode that is scattered mostly that way can be far off.", "Tunnelling between branches is in the conductivity, and is left out of the shares of the heat and of the medians.", "The grains' walls are taken to scatter every phonon. The values by axis within one grain have the bulk crystal's tunnelling.", "The heat capacity and the diffusivity too are the vibrations' alone.", "The supercells' electrons are smeared by 0.2 eV, which weakens any anomaly that comes from the Fermi surface.", "Wavevectors q are in the reciprocal axes of the conventional cell.", "The values leave out spin–orbit coupling."], "caution": "The crystal's structure or ground state is in some doubt; see the notes after the results.", "structure": {"cell": {"a": 4.421, "c": 21.256}, "sites": [["Cd", "3a", 0, 0, 0], ["In", "3a", 0, 0, 0.4879], ["Sb", "3a", 0, 0, 0.869], ["S", "3a", 0, 0, 0.3689]], "relaxed_in": "r²SCAN+rVV10", "starting_structure": "a guess, made by putting other elements into a structure that a learned potential had relaxed, and scaling its cell"}, "values": {"conductivity_W_per_m_K": 6.9, "conductivity_by_axis_W_per_m_K": {"a": 7.1, "b": 7.1, "c": 6.5}, "isotopically_pure_conductivity_W_per_m_K": 7.0, "conductivity_in_100_nm_grains_W_per_m_K": 3.2, "conductivity_by_axis_within_one_100_nm_grain_W_per_m_K": {"a": 3.5, "b": 3.5, "c": 2.6}, "frequency_below_which_heat_is_carried_in_100_nm_grains_cm-1": {"50%": 39, "90%": 82}, "percent_of_heat_by_the_lowest_three_branches_in_100_nm_grains": 69, "lattice_thermal_diffusivity_mm2_per_s": 5.2, "isochoric_heat_capacity_MJ_per_m3_K": 1.32, "heat_carriers": {"median_free_path_nm": 130, "median_speed_km_per_s": 1.8, "median_lifetime_ps": 61, "percent_of_heat_capacity_that_carries_half_the_heat": 0.94}, "frequency_below_which_heat_is_carried_cm-1": {"50%": 29, "90%": 58}, "percent_of_heat_by_frequency_cm-1": {"0 to 10": 9, "10 to 20": 20, "20 to 30": 22, "30 to 40": 22, "40 to 50": 13, "50 to 60": 5, "60 to 70": 3, "70 to 80": 2, "over 80": 5}, "percent_of_heat_by_branch": {"1": 30, "2": 32, "3": 21, "4": 5, "5": 10, "6": 1, "7 to 12": 2}, "modes_that_carry_the_most_heat": [{"branch": 3, "at": "q = (1/19, 0, 0)", "equivalent_wavevectors": 6, "frequency_cm-1": 18, "speed_km_per_s": 4.0, "lifetime_ps": 240, "percent_of_heat": 5.9}, {"branch": 3, "at": "q = (0, 0, 1/3)", "equivalent_wavevectors": 2, "frequency_cm-1": 21, "speed_km_per_s": 4.0, "lifetime_ps": 340, "percent_of_heat": 3.7}, {"branch": 2, "at": "q = (1/19, 0, 0)", "equivalent_wavevectors": 6, "frequency_cm-1": 9, "speed_km_per_s": 2.1, "lifetime_ps": 530, "percent_of_heat": 3.6}, {"branch": 1, "at": "q = (1/19, 0, 0)", "equivalent_wavevectors": 6, "frequency_cm-1": 8, "speed_km_per_s": 1.8, "lifetime_ps": 560, "percent_of_heat": 2.9}, {"branch": 3, "at": "q = (1/19, 0, 1/3)", "equivalent_wavevectors": 6, "frequency_cm-1": 25, "speed_km_per_s": 3.6, "lifetime_ps": 130, "percent_of_heat": 2.6}, {"branch": 3, "at": "q = (0, 1/19, 1/3)", "equivalent_wavevectors": 6, "frequency_cm-1": 27, "speed_km_per_s": 3.7, "lifetime_ps": 86, "percent_of_heat": 1.8}, {"branch": 1, "at": "q = (1/19, 0, 1/3)", "equivalent_wavevectors": 6, "frequency_cm-1": 14, "speed_km_per_s": 2.2, "lifetime_ps": 230, "percent_of_heat": 1.7}, {"branch": 2, "at": "q = (0, 1/19, 1/3)", "equivalent_wavevectors": 6, "frequency_cm-1": 15, "speed_km_per_s": 2.1, "lifetime_ps": 240, "percent_of_heat": 1.7}], "heat_capacity_weighted_anharmonic_linewidth_percent_of_frequency": 1.7, "cubic_forces_at_classical_thermal_displacements_percent_of_harmonic": 20, "four_phonon_percent_of_heat_carrying_phonons_scattering": 27, "tunnelling_percent_of_conductivity": 1}, "ground_state": {"method": "r²SCAN+rVV10", "program": "dft", "energy_above_hull_meV_per_atom": 70, "magnetic_order": "none"}, "notes_on_the_results": {"notes": ["In r²SCAN+rVV10 the crystal has no gap, or one of under 0.1 eV. Heat that electrons carry, which is most of a good metal's, is left out, and so is their scattering of phonons. In our test, InAs, InSb and black phosphorus, whose calculated gaps are under 0.1 eV, came within 13% of their measured conductivities. Cu, TiC and θ-TaN came within 15% of the lattice's part in published calculations that have that scattering, but W was 4 times as high. Al was about 2 to 3.5 times as high as published even without it. TiN, HfN, TaC and NbC, which were checked for their high values, were 4 to 9 times as high as published lattice parts.", "The conductivity would be 43% higher without four-phonon scattering, and 1% lower in the relaxation-time approximation.", "Our own correction for the longest sound waves, which phono3py's mesh samples poorly, gives 12% of the conductivity.", "By the fitted force constants, the lowest optical mode at Γ is 35 cm⁻¹, moving the atoms mostly perpendicular to c, with 54% of its kinetic energy on Cd, 19% on In and 19% on Sb; and the lowest mode of the waves that double the cell, at q = (0, 0, 3/2), is 25 cm⁻¹, moving the atoms mostly perpendicular to c, with 43% of its kinetic energy on In, 42% on Sb and 12% on Cd. Under 40 cm⁻¹ the fit can be off by tens of cm⁻¹, and can hide a weak instability.", "A separate calculation of its harmonic spectrum, by frozen waves, found no imaginary mode at its own wavevectors.", "The remaining notes are on the crystal's structure and ground state.", "The ground state's bands, in r²SCAN+rVV10, touch or overlap only slightly, and that functional can close a real gap."]}, "run_times": {"this_property": ["Drawing of randomly displaced supercells: 1 s on 4 vCPUs (AMD EPYC).", "r²SCAN+rVV10 single point, 154 runs: from 8 s (16 atoms, 3×3×3 k-mesh) to 1.8 min (32 atoms, 60 k-points) on 16 vCPUs, summing to 59 min.", "phono3py and FourPhonon, phonon Boltzmann transport with three-phonon scattering and randomly sampled four-phonon processes, after a fit of force constants to given forces (4 atoms, 3,249 three-phonon q-points): 2.8 min on 16 vCPUs (AMD EPYC).", "Together these used 17 vCPU-hours."]}}